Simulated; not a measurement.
{"material": "amorphous Si₁O₁.₄₅N₀.₃₆ on 3C-SiC", "family": "amorphous insulators on silicon, germanium and other cubic channels", "design": {"channel": "3C-SiC", "host": "Si", "guest": "Si", "share": 0.4, "nitrogen": 0.2}, "what": "one periodic stack of amorphous Si₁O₁.₄₅N₀.₃₆ and 3C-SiC(001), with two interfaces", "formula": "C60N16O64Si104", "method": "A stack is periodic, with two abrupt interfaces on 3C-SiC(001), and has no native oxide, interlayer, hydrogen or fixed charge. Both of the channel's faces end in Si. The insulator has just enough extra anions to take the electrons of the faces' cut bonds. The insulator was melted and quenched between the faces by the learned potential PET-MAD, with every mass set to 25 u, under restraints that keep the channel whole, its back bonds free of anions, the anions apart and the film unpolarised. Then r²SCAN relaxed it for up to about eight steps at one k-point, with the channel's inner planes held, and lined up the two sides by the potentials at their atoms. The insulator's edges are medians over 6 cells of the glass alone, which PET-MAD quenched and r²SCAN relaxed. They are from PBE0 with 1/ε∞ of exact exchange, in one snapshot of PET-MAD's zero-point and 300 K vibrations. The channel's edges are HSE06's at r²SCAN's lattice, with the valence edge raised as spin–orbit coupling raises r²SCAN's. The code is our DFT code, but for the channel's lattice and spin–orbit shift and the glass's ε∞, which are VASP's.", "check_against_measurements": {"summary": "This method failed its check, against internal photoemission from one group on 12 channels and photoemission from seven groups on silicon. Between channels, a change in the insulator's conduction edge over the channel's valence edge was 0.68 eV off (root mean square), where 0.5 was allowed and predicting no change gives 0.70. A change of insulator was 0.69 eV off for electrons, against 0.64, and 0.87 for holes, against 0.92. Without silica, both were about twice as far off as predicting no change. Against internal photoemission, the conduction edges of insulators other than silica lay 0.5 eV too low on silicon, on average, and 0.5 eV too high on germanium. Barriers for holes were 0.7 eV too high on average, and Al₂O₃'s and HfO₂'s on silicon 0.9 to 2.3 eV too high. Nine of the alloy channels weren't compared, SiGe among them. The channel's gap, which the barrier for electrons subtracts, is unchecked, as are the density, the permittivity and the bonds.", "properties": {}}, "caveats": ["The potential feels no long-range field, and it sets where the ions near the interface end up, and so the interface's dipole. Melting eight pairs again in r²SCAN moved their mean barriers by up to 0.7 eV, and the standard errors leave that out.", "A stack has a gap if r²SCAN gives it over 0.3 eV at its one k-point. The others are averaged in, and the mean is unsound if they are the majority.", "By our own rule, a cell is partly crystallised if its cations' strongest Bragg peak is over half a perfect crystal's. Glassy ones have 0.15 to 0.4 of it, and some lie between.", "The hybrid's gaps of these glasses can miss those of real films by about 2 eV either way. Silica's is 9.9 eV against a measured 8.9 (Afanas'ev and Stesmans, 2000)."], "against_photoemission": "This very pair wasn't compared. In the check's SiO₂ on 3C-SiC, the insulator's conduction edge over the channel's valence edge is within 0.1 eV of one group's measured value, and the barrier for holes is 1.09 eV above what follows from that group's gap of the insulator. Nitrogen moves the valence edge, and this design may miss by another amount.", "this_stack": {"electron_barrier_ev": 3.278, "hole_barrier_ev": 1.896, "r2scan_gap_at_one_k_point_ev": 1.846}, "mean_of_all_stacks": {"electron_barrier_ev": 3.567, "hole_barrier_ev": 1.606, "percent_with_a_gap": 80.0}, "partly_crystallised": false, "strongest_bragg_peak_of_the_cations": 0.284, "mean_atom_of_the_channel_faces": {"bonds_to_insulator_anions": 2.0, "bonds_to_insulator_cations": 0.0, "bonds_along_the_face": 0.0, "share_with_under_four_bonds": 0.0}, "largest_force_left_ev_angstrom": 0.073, "quench_ps": 13.8, "structure_from_learned_potential": {"lattice_angstrom": [[8.708, 4.354, 0.0], [-4.354, 8.708, 0.0], [0.0, 0.0, 30.894]], "sites_fractional": [["Si", 0.0196, 0.0056, 0.4194], ["Si", 0.3061, 0.1025, 0.421], ["Si", 0.1941, 0.3987, 0.4217], ["Si", 0.4885, 0.4991, 0.4238], ["Si", 0.3612, 0.7896, 0.425], ["Si", 0.7341, 0.9249, 0.4251], ["Si", 0.6024, 0.2013, 0.4218], ["Si", 0.8985, 0.3003, 0.4225], ["Si", 0.7877, 0.6013, 0.4252], ["Si", 0.0784, 0.6945, 0.42], ["C", 0.2508, 0.251, 0.3872], ["C", 0.3499, 0.9464, 0.3887], ["C", 0.4403, 0.6507, 0.3896], ["C", 0.5481, 0.3531, 0.3886], ["C", 0.6565, 0.0535, 0.3871], ["C", 0.7442, 0.7566, 0.3916], ["C", 0.8426, 0.4526, 0.3892], ["C", 0.9541, 0.1537, 0.3868], ["C", 0.0494, 0.8496, 0.3855], ["C", 0.1419, 0.547, 0.387], ["Si", 0.1019, 0.2018, 0.3516], ["Si", 0.2005, 0.899, 0.3514], ["Si", 0.2948, 0.5986, 0.3522], ["Si", 0.4003, 0.301, 0.3522], ["Si", 0.5029, 0.9973, 0.3532], ["Si", 0.595, 0.7034, 0.3544], ["Si", 0.6973, 0.4008, 0.3527], ["Si", 0.8035, 0.1022, 0.3515], ["Si", 0.8967, 0.8008, 0.3522], ["Si", 0.9941, 0.4986, 0.3522], ["C", 0.15, 0.05, 0.3171], ["C", 0.45, 0.15, 0.3171], ["C", 0.35, 0.45, 0.3171], ["C", 0.65, 0.55, 0.3171], ["C", 0.55, 0.85, 0.3171], ["C", 0.85, 0.95, 0.3171], ["C", 0.75, 0.25, 0.3171], ["C", 0.05, 0.35, 0.3171], ["C", 0.95, 0.65, 0.3171], ["C", 0.25, 0.75, 0.3171], ["Si", 0.0, 0.0, 0.2819], ["Si", 0.3, 0.1, 0.2819], ["Si", 0.2, 0.4, 0.2819], ["Si", 0.5, 0.5, 0.2819], ["Si", 0.4, 0.8, 0.2819], ["Si", 0.7, 0.9, 0.2819], ["Si", 0.6, 0.2, 0.2819], ["Si", 0.9, 0.3, 0.2819], ["Si", 0.8, 0.6, 0.2819], ["Si", 0.1, 0.7, 0.2819], ["C", 0.25, 0.25, 0.2466], ["C", 0.35, 0.95, 0.2466], ["C", 0.45, 0.65, 0.2466], ["C", 0.55, 0.35, 0.2466], ["C", 0.65, 0.05, 0.2466], ["C", 0.75, 0.75, 0.2466], ["C", 0.85, 0.45, 0.2466], ["C", 0.95, 0.15, 0.2466], ["C", 0.05, 0.85, 0.2466], ["C", 0.15, 0.55, 0.2466], ["Si", 0.1, 0.2, 0.2114], ["Si", 0.2, 0.9, 0.2114], ["Si", 0.3, 0.6, 0.2114], ["Si", 0.4, 0.3, 0.2114], ["Si", 0.5, 1.0, 0.2114], ["Si", 0.6, 0.7, 0.2114], ["Si", 0.7, 0.4, 0.2114], ["Si", 0.8, 0.1, 0.2114], ["Si", 0.9, 0.8, 0.2114], ["Si", 1.0, 0.5, 0.2114], ["C", 0.15, 0.05, 0.1762], ["C", 0.45, 0.15, 0.1762], ["C", 0.35, 0.45, 0.1762], ["C", 0.65, 0.55, 0.1762], ["C", 0.55, 0.85, 0.1762], ["C", 0.85, 0.95, 0.1762], ["C", 0.75, 0.25, 0.1762], ["C", 0.05, 0.35, 0.1762], ["C", 0.95, 0.65, 0.1762], ["C", 0.25, 0.75, 0.1762], ["Si", 0.0, 0.0, 0.1409], ["Si", 0.3, 0.1, 0.1409], ["Si", 0.2, 0.4, 0.1409], ["Si", 0.5, 0.5, 0.1409], ["Si", 0.4, 0.8, 0.1409], ["Si", 0.7, 0.9, 0.1409], ["Si", 0.6, 0.2, 0.1409], ["Si", 0.9, 0.3, 0.1409], ["Si", 0.8, 0.6, 0.1409], ["Si", 0.1, 0.7, 0.1409], ["C", 0.25, 0.25, 0.1057], ["C", 0.35, 0.95, 0.1057], ["C", 0.45, 0.65, 0.1057], ["C", 0.55, 0.35, 0.1057], ["C", 0.65, 0.05, 0.1057], ["C", 0.75, 0.75, 0.1057], ["C", 0.85, 0.45, 0.1057], ["C", 0.95, 0.15, 0.1057], ["C", 0.05, 0.85, 0.1057], ["C", 0.15, 0.55, 0.1057], ["Si", 0.0998, 0.2023, 0.0714], ["Si", 0.2034, 0.9044, 0.0694], ["Si", 0.2995, 0.6066, 0.0712], ["Si", 0.3994, 0.3015, 0.071], ["Si", 0.5002, 0.9989, 0.0667], ["Si", 0.6002, 0.6996, 0.0698], ["Si", 0.7014, 0.3953, 0.0723], ["Si", 0.7969, 0.0951, 0.0696], ["Si", 0.8991, 0.7983, 0.0709], ["Si", 0.0005, 0.5002, 0.0725], ["C", 0.1517, 0.0569, 0.0343], ["C", 0.4501, 0.1541, 0.0312], ["C", 0.348, 0.4559, 0.0383], ["C", 0.6546, 0.5435, 0.0384], ["C", 0.5489, 0.847, 0.0278], ["C", 0.8458, 0.9442, 0.0328], ["C", 0.7486, 0.2466, 0.0354], ["C", 0.0486, 0.3532, 0.0372], ["C", 0.9531, 0.6471, 0.0377], ["C", 0.2532, 0.7568, 0.0329], ["Si", 0.0002, 0.001, 0.0016], ["Si", 0.287, 0.1377, 0.9982], ["Si", 0.1936, 0.423, 0.0043], ["Si", 0.5023, 0.4974, 0.0059], ["Si", 0.3997, 0.7741, 0.9906], ["Si", 0.7134, 0.8588, 0.9941], ["Si", 0.5994, 0.2236, 0.9975], ["Si", 0.9037, 0.2916, 0.0029], ["Si", 0.8108, 0.5721, 0.0044], ["Si", 0.0948, 0.7113, 0.0022], ["O", 0.8862, 0.957, 0.4468], ["N", 0.7024, 0.8573, 0.6692], ["O", 0.1393, 0.4871, 0.6635], ["O", 0.0477, 0.3487, 0.4467], ["O", 0.4732, 0.4689, 0.8501], ["N", 0.987, 0.7602, 0.8012], ["Si", 0.5997, 0.5957, 0.5117], ["Si", 0.7524, 0.7422, 0.9191], ["N", 0.6956, 0.9014, 0.939], ["Si", 0.535, 0.0851, 0.5742], ["O", 0.7829, 0.7474, 0.5965], ["N", 0.7741, 0.703, 0.9724], ["Si", 0.7242, 0.0547, 0.9178], ["O", 0.6527, 0.9876, 0.5949], ["N", 0.1469, 0.569, 0.9735], ["N", 0.8047, 0.0645, 0.8742], ["O", 0.8878, 0.9132, 0.7332], ["Si", 0.6071, 0.5655, 0.8548], ["O", 0.7336, 0.3595, 0.6165], ["Si", 0.9886, 0.5909, 0.783], ["O", 0.4525, 0.1521, 0.4456], ["O", 0.3777, 0.9109, 0.6798], ["O", 0.4164, 0.1051, 0.6114], ["Si", 0.0773, 0.3307, 0.8669], ["O", 0.2225, 0.3672, 0.8419], ["Si", 0.6135, 0.4247, 0.6462], ["O", 0.4435, 0.5868, 0.5349], ["O", 0.6515, 0.9607, 0.4691], ["N", 0.7372, 0.2072, 0.7982], ["N", 0.1607, 0.7072, 0.8879], ["Si", 0.1392, 0.527, 0.6129], ["O", 0.1203, 0.1942, 0.8959], ["O", 0.6644, 0.0655, 0.7255], ["O", 0.4893, 0.4563, 0.6121], ["O", 0.876, 0.0896, 0.6702], ["O", 0.2141, 0.7403, 0.4469], ["O", 0.4119, 0.7948, 0.8505], ["O", 0.2891, 0.691, 0.6906], ["O", 0.3306, 0.4315, 0.7231], ["O", 0.104, 0.5642, 0.7453], ["Si", 0.4465, 0.5947, 0.5872], ["Si", 0.685, 0.5883, 0.77], ["O", 0.5438, 0.3668, 0.9766], ["O", 0.6771, 0.4937, 0.5441], ["O", 0.9937, 0.1416, 0.5955], ["Si", 0.1673, 0.5554, 0.9187], ["O", 0.3572, 0.8141, 0.9401], ["Si", 0.2997, 0.8204, 0.8896], ["O", 0.482, 0.2217, 0.7601], ["N", 0.6168, 0.6796, 0.8123], ["O", 0.9488, 0.1465, 0.9766], ["O", 0.6358, 0.7569, 0.5215], ["O", 0.9932, 0.8958, 0.6269], ["Si", 0.9962, 0.2855, 0.573], ["Si", 0.3558, 0.3813, 0.8729], ["O", 0.3031, 0.0633, 0.9522], ["Si", 0.015, 0.0575, 0.6417], ["Si", 0.7491, 0.6964, 0.6859], ["O", 0.1611, 0.053, 0.4462], ["Si", 0.9299, 0.7459, 0.622], ["O", 0.2629, 0.8806, 0.6132], ["O", 0.5511, 0.3291, 0.6841], ["O", 0.2533, 0.9752, 0.8778], ["N", 0.1665, 0.1065, 0.6601], ["O", 0.2862, 0.6164, 0.6072], ["O", 0.629, 0.6497, 0.8993], ["Si", 0.6105, 0.1168, 0.7727], ["O", 0.9374, 0.6487, 0.4478], ["Si", 0.2959, 0.027, 0.6395], ["O", 0.6609, 0.5673, 0.6682], ["O", 0.2387, 0.2866, 0.9779], ["O", 0.0492, 0.4464, 0.9048], ["N", 0.1638, 0.9049, 0.7459], ["O", 0.5624, 0.9781, 0.8008], ["O", 0.6029, 0.2264, 0.5567], ["N", 0.8372, 0.4984, 0.7753], ["O", 0.7504, 0.249, 0.4465], ["Si", 0.5037, 0.8187, 0.8062], ["O", 0.8538, 0.4316, 0.9773], ["O", 0.655, 0.1545, 0.9529], ["O", 0.4364, 0.8156, 0.4704], ["O", 0.1235, 0.3871, 0.5849], ["O", 0.9757, 0.03, 0.8034], ["Si", 0.5485, 0.8848, 0.5012], ["N", 0.947, 0.2866, 0.8349], ["Si", 0.2654, 0.1188, 0.9033], ["Si", 0.0113, 0.9066, 0.7694], ["O", 0.421, 0.7945, 0.7602], ["O", 0.34, 0.4485, 0.4473], ["O", 0.572, 0.4755, 0.7557], ["O", 0.3896, 0.2241, 0.8888], ["O", 0.9064, 0.674, 0.6698], ["Si", 0.4814, 0.361, 0.7311], ["O", 0.7267, 0.4509, 0.8504], ["O", 0.0489, 0.8569, 0.9764], ["O", 0.4779, 0.9922, 0.534], ["O", 0.3144, 0.4788, 0.9138], ["N", 0.6297, 0.5559, 0.4573], ["Si", 0.0143, 0.703, 0.8542], ["O", 0.8841, 0.7329, 0.8868], ["N", 0.8776, 0.3221, 0.5398], ["O", 0.0261, 0.5455, 0.833], ["N", 0.503, 0.7398, 0.6146], ["Si", 0.6553, 0.8373, 0.6166], ["Si", 0.8698, 0.1276, 0.8292], ["Si", 0.3495, 0.7719, 0.6416], ["O", 0.4643, 0.6271, 0.977], ["Si", 0.7251, 0.3438, 0.5625], ["O", 0.7202, 0.7059, 0.7362], ["Si", 0.2137, 0.5363, 0.7075], ["Si", 0.7837, 0.9859, 0.6996], ["O", 0.0282, 0.6372, 0.5973], ["Si", 0.3025, 0.8464, 0.727], ["Si", 0.8083, 0.3658, 0.8128]]}, "structure_after_r2scan": {"lattice_angstrom": [[8.708, 4.354, 0.0], [-4.354, 8.708, 0.0], [0.0, 0.0, 30.894]], "sites_fractional": [["Si", 0.019, 0.0054, 0.4192], ["Si", 0.3062, 0.1017, 0.4209], ["Si", 0.1947, 0.3987, 0.4212], ["Si", 0.4892, 0.4982, 0.4236], ["Si", 0.3637, 0.7881, 0.4251], ["Si", 0.7334, 0.9227, 0.4247], ["Si", 0.6027, 0.2007, 0.4216], ["Si", 0.8992, 0.2998, 0.4222], ["Si", 0.7895, 0.6004, 0.4249], ["Si", 0.0799, 0.6947, 0.4198], ["C", 0.2511, 0.2505, 0.3871], ["C", 0.3509, 0.9454, 0.389], ["C", 0.4415, 0.6502, 0.3895], ["C", 0.5483, 0.3523, 0.3883], ["C", 0.6561, 0.0524, 0.3872], ["C", 0.7447, 0.7558, 0.3913], ["C", 0.8435, 0.4519, 0.3889], ["C", 0.9541, 0.1534, 0.3867], ["C", 0.0496, 0.8497, 0.3854], ["C", 0.1428, 0.5471, 0.3868], ["Si", 0.1019, 0.2017, 0.3517], ["Si", 0.201, 0.8987, 0.3517], ["Si", 0.2958, 0.5988, 0.3524], ["Si", 0.4004, 0.3008, 0.3523], ["Si", 0.5029, 0.9972, 0.3534], ["Si", 0.5954, 0.7029, 0.3544], ["Si", 0.6976, 0.4005, 0.3528], ["Si", 0.8032, 0.102, 0.3517], ["Si", 0.8971, 0.8009, 0.3524], ["Si", 0.9948, 0.4986, 0.3523], ["C", 0.15, 0.05, 0.3171], ["C", 0.45, 0.15, 0.3171], ["C", 0.35, 0.45, 0.3171], ["C", 0.65, 0.55, 0.3171], ["C", 0.55, 0.85, 0.3171], ["C", 0.85, 0.95, 0.3171], ["C", 0.75, 0.25, 0.3171], ["C", 0.05, 0.35, 0.3171], ["C", 0.95, 0.65, 0.3171], ["C", 0.25, 0.75, 0.3171], ["Si", 0.0, 0.0, 0.2819], ["Si", 0.3, 0.1, 0.2819], ["Si", 0.2, 0.4, 0.2819], ["Si", 0.5, 0.5, 0.2819], ["Si", 0.4, 0.8, 0.2819], ["Si", 0.7, 0.9, 0.2819], ["Si", 0.6, 0.2, 0.2819], ["Si", 0.9, 0.3, 0.2819], ["Si", 0.8, 0.6, 0.2819], ["Si", 0.1, 0.7, 0.2819], ["C", 0.25, 0.25, 0.2466], ["C", 0.35, 0.95, 0.2466], ["C", 0.45, 0.65, 0.2466], ["C", 0.55, 0.35, 0.2466], ["C", 0.65, 0.05, 0.2466], ["C", 0.75, 0.75, 0.2466], ["C", 0.85, 0.45, 0.2466], ["C", 0.95, 0.15, 0.2466], ["C", 0.05, 0.85, 0.2466], ["C", 0.15, 0.55, 0.2466], ["Si", 0.1, 0.2, 0.2114], ["Si", 0.2, 0.9, 0.2114], ["Si", 0.3, 0.6, 0.2114], ["Si", 0.4, 0.3, 0.2114], ["Si", 0.5, 1.0, 0.2114], ["Si", 0.6, 0.7, 0.2114], ["Si", 0.7, 0.4, 0.2114], ["Si", 0.8, 0.1, 0.2114], ["Si", 0.9, 0.8, 0.2114], ["Si", 1.0, 0.5, 0.2114], ["C", 0.15, 0.05, 0.1762], ["C", 0.45, 0.15, 0.1762], ["C", 0.35, 0.45, 0.1762], ["C", 0.65, 0.55, 0.1762], ["C", 0.55, 0.85, 0.1762], ["C", 0.85, 0.95, 0.1762], ["C", 0.75, 0.25, 0.1762], ["C", 0.05, 0.35, 0.1762], ["C", 0.95, 0.65, 0.1762], ["C", 0.25, 0.75, 0.1762], ["Si", 0.0, 0.0, 0.1409], ["Si", 0.3, 0.1, 0.1409], ["Si", 0.2, 0.4, 0.1409], ["Si", 0.5, 0.5, 0.1409], ["Si", 0.4, 0.8, 0.1409], ["Si", 0.7, 0.9, 0.1409], ["Si", 0.6, 0.2, 0.1409], ["Si", 0.9, 0.3, 0.1409], ["Si", 0.8, 0.6, 0.1409], ["Si", 0.1, 0.7, 0.1409], ["C", 0.25, 0.25, 0.1057], ["C", 0.35, 0.95, 0.1057], ["C", 0.45, 0.65, 0.1057], ["C", 0.55, 0.35, 0.1057], ["C", 0.65, 0.05, 0.1057], ["C", 0.75, 0.75, 0.1057], ["C", 0.85, 0.45, 0.1057], ["C", 0.95, 0.15, 0.1057], ["C", 0.05, 0.85, 0.1057], ["C", 0.15, 0.55, 0.1057], ["Si", 0.1003, 0.2017, 0.0711], ["Si", 0.2038, 0.9034, 0.0693], ["Si", 0.3001, 0.6055, 0.071], ["Si", 0.3997, 0.3007, 0.0708], ["Si", 0.5008, 0.9983, 0.0667], ["Si", 0.6009, 0.6987, 0.0695], ["Si", 0.7016, 0.3949, 0.0722], ["Si", 0.7974, 0.0946, 0.0695], ["Si", 0.8996, 0.7974, 0.0705], ["Si", 0.0009, 0.4996, 0.0723], ["C", 0.1522, 0.0558, 0.0345], ["C", 0.4508, 0.1528, 0.0314], ["C", 0.3488, 0.4545, 0.0383], ["C", 0.6553, 0.5427, 0.0384], ["C", 0.5503, 0.8465, 0.0277], ["C", 0.8466, 0.9436, 0.0327], ["C", 0.7492, 0.2458, 0.0355], ["C", 0.0491, 0.3524, 0.0372], ["C", 0.9542, 0.646, 0.0376], ["C", 0.2544, 0.756, 0.033], ["Si", 0.0012, 0.9999, 0.0017], ["Si", 0.2883, 0.1347, 0.9986], ["Si", 0.1951, 0.4201, 0.0042], ["Si", 0.5033, 0.4955, 0.0059], ["Si", 0.4026, 0.7732, 0.9911], ["Si", 0.7147, 0.8584, 0.9938], ["Si", 0.6004, 0.2212, 0.9978], ["Si", 0.9043, 0.2911, 0.0029], ["Si", 0.8117, 0.5712, 0.0044], ["Si", 0.0968, 0.7096, 0.002], ["O", 0.885, 0.9578, 0.4461], ["N", 0.7131, 0.8443, 0.6698], ["O", 0.1496, 0.4736, 0.6647], ["O", 0.0485, 0.349, 0.4459], ["O", 0.4864, 0.4585, 0.8514], ["N", 0.9966, 0.7497, 0.8011], ["Si", 0.6061, 0.5838, 0.512], ["Si", 0.7594, 0.7393, 0.9193], ["N", 0.7004, 0.8991, 0.938], ["Si", 0.5423, 0.071, 0.5755], ["O", 0.7912, 0.7312, 0.5973], ["N", 0.7767, 0.7026, 0.9726], ["Si", 0.7288, 0.054, 0.9179], ["O", 0.6604, 0.9723, 0.5953], ["N", 0.1501, 0.5669, 0.9735], ["N", 0.8167, 0.0617, 0.8756], ["O", 0.9017, 0.9029, 0.7328], ["Si", 0.6198, 0.5558, 0.8556], ["O", 0.7464, 0.3481, 0.6161], ["Si", 1.0, 0.5804, 0.7835], ["O", 0.4529, 0.1511, 0.4451], ["O", 0.3879, 0.8994, 0.6815], ["O", 0.4236, 0.0887, 0.6126], ["Si", 0.0878, 0.3266, 0.8666], ["O", 0.2343, 0.3631, 0.8423], ["Si", 0.6281, 0.4126, 0.6466], ["O", 0.4518, 0.5726, 0.5361], ["O", 0.6512, 0.9497, 0.4691], ["N", 0.7495, 0.1973, 0.7986], ["N", 0.1697, 0.7017, 0.8876], ["Si", 0.1479, 0.5114, 0.6139], ["O", 0.1293, 0.1886, 0.8954], ["O", 0.6752, 0.0519, 0.7266], ["O", 0.503, 0.4442, 0.613], ["O", 0.8817, 0.077, 0.6693], ["O", 0.2151, 0.7408, 0.4464], ["O", 0.4241, 0.7871, 0.8516], ["O", 0.301, 0.6776, 0.6919], ["O", 0.3446, 0.4181, 0.7227], ["O", 0.119, 0.5521, 0.7468], ["Si", 0.4543, 0.581, 0.5885], ["Si", 0.6968, 0.5781, 0.7707], ["O", 0.5454, 0.3645, 0.977], ["O", 0.6868, 0.4777, 0.5422], ["O", 0.0038, 0.1254, 0.5951], ["Si", 0.1753, 0.5508, 0.9191], ["O", 0.3638, 0.8125, 0.9401], ["Si", 0.3088, 0.815, 0.8897], ["O", 0.4941, 0.2102, 0.7606], ["N", 0.6282, 0.6694, 0.8131], ["O", 0.9495, 0.1456, 0.9771], ["O", 0.6394, 0.7457, 0.5227], ["O", 0.001, 0.882, 0.6261], ["Si", 0.003, 0.2698, 0.573], ["Si", 0.366, 0.3754, 0.8741], ["O", 0.3051, 0.059, 0.9527], ["Si", 0.022, 0.0431, 0.6416], ["Si", 0.7614, 0.6845, 0.6869], ["O", 0.1607, 0.053, 0.4457], ["Si", 0.9393, 0.7316, 0.6224], ["O", 0.271, 0.8633, 0.6153], ["O", 0.5675, 0.3171, 0.6849], ["O", 0.2653, 0.9702, 0.8771], ["N", 0.1725, 0.0904, 0.6608], ["O", 0.2946, 0.598, 0.6077], ["O", 0.6399, 0.6406, 0.8999], ["Si", 0.6228, 0.106, 0.7735], ["O", 0.9392, 0.6487, 0.4471], ["Si", 0.3022, 0.0118, 0.6407], ["O", 0.6758, 0.5547, 0.6686], ["O", 0.2398, 0.2832, 0.9782], ["O", 0.0589, 0.4398, 0.9052], ["N", 0.1752, 0.8949, 0.747], ["O", 0.5755, 0.9676, 0.8019], ["O", 0.6091, 0.213, 0.558], ["N", 0.8494, 0.4886, 0.775], ["O", 0.7507, 0.2486, 0.4458], ["Si", 0.5164, 0.8087, 0.8074], ["O", 0.8549, 0.4309, 0.9773], ["O", 0.6564, 0.1507, 0.9532], ["O", 0.4385, 0.8049, 0.4711], ["O", 0.1292, 0.3714, 0.5861], ["O", 0.985, 0.0187, 0.8043], ["Si", 0.5518, 0.8726, 0.5019], ["N", 0.9601, 0.2782, 0.8342], ["Si", 0.2733, 0.1126, 0.9035], ["Si", 0.022, 0.8969, 0.77], ["O", 0.4339, 0.7837, 0.7613], ["O", 0.3402, 0.4476, 0.4467], ["O", 0.5838, 0.4651, 0.7564], ["O", 0.3987, 0.2177, 0.8897], ["O", 0.9188, 0.6637, 0.6709], ["Si", 0.4958, 0.3493, 0.7316], ["O", 0.74, 0.4422, 0.8503], ["O", 0.0499, 0.8555, 0.9767], ["O", 0.4833, 0.98, 0.5351], ["O", 0.3227, 0.474, 0.9144], ["N", 0.6317, 0.5528, 0.4569], ["Si", 0.0223, 0.6956, 0.8545], ["O", 0.8923, 0.7271, 0.8872], ["N", 0.8851, 0.3034, 0.5391], ["O", 0.0354, 0.5364, 0.8338], ["N", 0.5114, 0.7258, 0.616], ["Si", 0.665, 0.8229, 0.6175], ["Si", 0.882, 0.1197, 0.8298], ["Si", 0.3614, 0.7593, 0.6442], ["O", 0.4651, 0.6255, 0.9774], ["Si", 0.734, 0.329, 0.5622], ["O", 0.731, 0.6962, 0.7371], ["Si", 0.2256, 0.5222, 0.7084], ["Si", 0.7938, 0.9735, 0.7], ["O", 0.0368, 0.6212, 0.5982], ["Si", 0.3142, 0.8356, 0.7289], ["Si", 0.8207, 0.3566, 0.8126]]}, "definitions": "The barrier for holes is the channel's valence edge less the insulator's, and that for electrons is the insulator's conduction edge less the channel's. By our own rule, the glass's valence edge passes over one filled level for every 20 anions, which in oxides usually puts it 0.2 to 0.7 eV under the highest, and with nitrogen can put it further. Its conduction edge passes over up to as many empty levels that are spread over fewer than ten atoms.", "run_times": ["r²SCAN and HSE06 on the channel's crystal in our DFT code (8 atoms): 9 s on 16 vCPUs (AMD EPYC).", "melt, quench and vibrations of the glass with PET-MAD, 6 runs (121 atoms): 1,526 to 1,768 s each on 4 vCPUs (Intel Xeon).", "r²SCAN relaxation of the glass in our DFT code, 6 runs (121 atoms): 119 to 493 s each on 16 vCPUs (AMD EPYC, Intel Xeon).", "levels of the glass in our DFT code, once with HSE06 and twice with dielectric-dependent PBE0, 6 runs (121 atoms): 172 to 542 s each on 16 vCPUs (AMD EPYC, Intel Xeon).", "melt and quench of the insulator on the channel with PET-MAD, 10 runs (244 atoms): 633 to 1,886 s each on 16 vCPUs (AMD EPYC, Intel Xeon).", "r²SCAN relaxation of the stack in our DFT code, 10 runs (244 atoms): 61 to 197 s each on 16 vCPUs (AMD EPYC, Intel Xeon)."]}